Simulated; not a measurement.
{"formula": "CsMnSe2", "space_group": "C2/c", "property": "orbital make-up of the electronic states", "method": {"name": "r²SCAN+rVV10, with Löwdin's projections of the states", "program": "our DFT code", "known_error": "In our tests on 61 crystals, our DFT code and VASP agreed within 0.05 eV on a centre and 1 point on a share nine times in ten, but another choice of orbitals often changes a share by 10 to 60% of itself, and typically moves a centre by 0.1 eV, or by 0.3 for an early metal's d and 0.7 for a metal's p."}, "notes": ["Our DFT code projects the states on free atoms' orbitals, made orthogonal by Löwdin's method, and our own script averages over energy, so counts and shares are approximate.", "A shell's centre is the mean energy of the middle 80% of its filled states, over all its element's atoms, and its marks are the means around their 10% and 90% points. Its count includes its share of the bonds, so a formally empty shell has one too.", "Energies are from the valence-band top, and states are counted down to −12 eV, or −17 for Cs 5p and Se 4p. A shell may have gaps between its marks, so its centre is a mean and needn't be a level. Weight in a distant band can pull a mark far out, and the centre too.", "The shares of the highest filled and the lowest empty state are means over any states that are degenerate with them. Those within 0.3 eV can differ, since a flatter band nearby can outweigh that state.", "The rest of the states lies in shells that aren't named, such as most elements' outer s, or in no orbital, as between the atoms. Most metals' empty p shells aren't projected on, so their neighbours' counts and shares take in part of that weight.", "The empty d shell of Cs isn't projected on, so the other atoms' shares take in part of that weight.", "These states are calculated without spin–orbit coupling, which would split Cs 5p and Se 4p.", "The remaining notes are on the crystal's structure and ground state.", "Without a U, the gap in r²SCAN+rVV10 of a compound with moments on an open d shell can be several times too narrow.", "r²SCAN+rVV10 can choose the wrong magnetic order, or give one to a crystal that really has none."], "caution": "The crystal's structure or ground state is in some doubt; see the notes after the results.", "structure": {"cell": {"a": 6.889, "b": 13.357, "c": 6.249, "beta": 116.54}, "sites": [["Cs", "4e", 0, 0.1426, 0.25], ["Mn", "4e", 0, 0.5006, 0.25], ["Se", "8f", 0.149, 0.3829, 0.0751]], "relaxed_in": "r²SCAN+rVV10", "starting_structure": "a calculated one from the Alexandria database"}, "values": {"filled_shells": {"Cs 5p": {"electrons_per_atom": 6.0, "centre_eV": -8.33, "lower_mark_eV": -8.5, "upper_mark_eV": -8.2}, "Mn 3d": {"electrons_per_atom": 5.4, "centre_eV": -2.67, "lower_mark_eV": -3.9, "upper_mark_eV": -0.8}, "Se 4p": {"electrons_per_atom": 4.8, "centre_eV": -2.15, "lower_mark_eV": -3.8, "upper_mark_eV": -0.5}}, "shares_within_0.3_eV_of_the_valence_band_top_percent": {"Se 4p": 73, "Mn 3d": 24, "the rest": 3}, "shares_within_0.3_eV_of_the_conduction_band_bottom_percent": {"Se 4p": 57, "Mn 3d": 35, "the rest": 8}, "shares_of_the_highest_filled_state_percent": {"Se 4p": 77, "Mn 3d": 20, "the rest": 3}, "shares_of_the_lowest_empty_state_percent": {"Se 4p": 54, "Mn 3d": 38, "the rest": 8}}, "ground_state": {"method": "r²SCAN+rVV10", "program": "our DFT code", "energy_above_hull_meV_per_atom": 63, "magnetic_order": "antiferromagnetic"}, "notes_on_the_results": {"notes": ["The highest energy at which Cs 5p holds most of the states is −8.15 eV, and the next band begins 3.65 eV above that.", "The remaining notes are on the crystal's structure and ground state.", "The crystal's relaxation moved far from the starting structure."]}, "run_times": {"this_property": ["Our DFT code, r²SCAN+rVV10 single point with density of states (16 atoms, 60 k-points, 360-point k-mesh for the density of states, spin-polarised): 3.0 min on 16 vCPUs (Intel Xeon)."]}}